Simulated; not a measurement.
{"formula": "CmP3O9", "space_group": "C222_1", "property": "relaxed structure and formation energy", "method": {"name": "r²SCAN", "program": "dft", "known_error": "On compounds of Pa to Cm in our tests, with or without rVV10, it missed over 50 measured formation enthalpies by 0.07 to 0.08 eV per atom and 147 volumes by 2.2% on average."}, "notes": ["DFT took every step of the relaxation. No distortion of lower symmetry was looked for, except any that an order of spins or orbitals brings, so the crystal may be unstable against one.", "The values with spin–orbit coupling rest on a further run, with no atom moved and the spins started along c. All the others leave it out. With Pa to Cm we haven't tested the coupling's effect on the formation energy against measurement, and it can differ much between functionals and between programs.", "The hull is built from a list of measured and predicted phases of these elements, in the same method. Most of those were relaxed by a learned potential and then loosely by DFT, which in a few left the potential's cell as it was.", "In our tests the cohesive energies of Th to Cm missed by up to 1 eV per atom.", "The density takes Cm's mass number as 247.", "A label such as P1 counts that element's sites, in the structure's order.", "Nearly all the compounds of Cm from which the hull is built are copies of like elements' compounds, so a missing competing phase is likelier than usual.", "Curium has no stable isotope, so this crystal is radioactive.", "The gap in r²SCAN is typically 20 to 30% too narrow, by our tests.", "With spin–orbit coupling a gap in r²SCAN is usually too narrow, so it needn't be nearer the real one than the gap without.", "r²SCAN can choose the wrong magnetic order, or give one to a crystal that really has none."], "structure": {"cell": {"a": 8.543, "b": 11.172, "c": 7.292}, "sites": [["Cm", "4a", 0.1242, 0, 0], ["P", "4a", 0.7483, 0, 0], ["P", "8c", 0.0105, 0.3251, 0.454], ["O", "4b", 0, 0.3762, 0.25], ["O", "8c", 0.0195, 0.1948, 0.0397], ["O", "8c", 0.1378, 0.3909, 0.9552], ["O", "8c", 0.1538, 0.0205, 0.6686], ["O", "8c", 0.1557, 0.373, 0.5376]], "relaxed_in": "r²SCAN", "before_relaxation": {"source": "a guess, made by putting other elements into another crystal's structure, with its cell estimated from like compounds, by learned potentials and a fit to DFT's volumes", "space_group": "C222_1", "cell": {"a": 8.519, "b": 11.193, "c": 7.27}, "sites": [["Cm", "4a", 0.1242, 0, 0], ["P", "4a", 0.7479, 0, 0], ["P", "8c", 0.0102, 0.3248, 0.4536], ["O", "4b", 0, 0.3761, 0.25], ["O", "8c", 0.0221, 0.1955, 0.0393], ["O", "8c", 0.1375, 0.3915, 0.9558], ["O", "8c", 0.1533, 0.0195, 0.6678], ["O", "8c", 0.156, 0.372, 0.5352]]}}, "values": {"formation_energy_eV_per_atom": -2.666, "energy_above_hull_meV_per_atom": 0, "cohesive_energy_eV_per_atom": 5.71, "band_gap_eV": 4.76, "gap_is_direct": true, "least_direct_gap_eV": 4.76, "density_g_per_cm3": 4.62, "volume_Å3_per_atom": 13.38, "magnetic_order": "antiferromagnetic", "kind_of_order_is_decided_in_this_method": true, "net_moment_μB_per_formula_unit": 0.0, "formation_energy_with_spin_orbit_eV_per_atom": -2.658, "band_gap_with_spin_orbit_eV": 3.86, "dimensions_of_bonding": 3, "is_polar": false, "nearest_neighbours_Å": {"P–O": 1.48, "Cm–O": 2.37}, "neighbours": {"Cm": "8 O (4 at 2.37, 2 at 2.44 and 2 at 2.68 Å)", "P1 and P2": "4 O at 1.48 to 1.61 Å", "O1 and O3": "2 P at 1.58 to 1.61 Å (138° apart)", "O2 and O5": "1 P at 1.48 Å and 1 Cm at 2.37 Å", "O4": "1 P at 1.50 Å and 2 Cm at 2.44 and 2.68 Å"}, "lowest_mixture_of_other_formulas": [{"formula": "CmP5O14", "space_group": "P2_1/c", "share_of_atoms": 0.513, "formation_energy_eV_per_atom": -2.503, "structure_is_by_analogy": true}, {"formula": "Cm2P4O13", "space_group": "C2/c", "share_of_atoms": 0.487, "formation_energy_eV_per_atom": -2.814, "structure_is_by_analogy": true}], "energy_above_that_mixture_meV_per_atom": -12}, "notes_on_the_results": {"notes": ["The lowest orders that were compared lie within 1 meV per magnetic atom of each other, so in this method the crystal would order only below about 10 K, if at all, unless other pairs of spins couple more strongly.", "Through its 8 O, Cm shares edges with 2 Cm and 1 P, and corners with 6 P. Through its 4 O, P1 shares an edge with 1 Cm, and corners with 2 Cm and 2 P (P–O–P 138°). Through its 4 O, P2 shares corners with 2 Cm and 2 P (P–O–P 138°).", "The formation energy is relative to antiferromagnetic distorted double hcp Cm, black P (measured enthalpies usually start from red P or else from white P, which lies higher) and O₂ molecules.", "Another structure of this formula, one built by analogy with a form of YP₃O₉, in space group Cc, lies 22 meV per atom above the crystal.", "The relaxed crystal is itself among the listed phases, one built by analogy with a form of NdP₃O₉.", "The band gap is direct, at the zone-boundary point k = (0, 1, 0). The valence bands are as high at the zone-boundary point k = (0, 1, 0.5), to within 0.01 eV. Here k is in the reciprocal axes of the conventional cell."]}, "run_times": {"relaxation_and_ground_state": ["r²SCAN single point, 7 runs (26 atoms, spin-polarised): from 65 s (32 k-points) to 99 s (36 k-points, light settings) on 4 vCPUs, summing to 9.9 min.", "r²SCAN single point, 9 runs (spin-polarised): from 20 s (52 atoms, 16 k-points, light settings) to 43 s (26 atoms, 128 k-points) on 16 vCPUs, summing to 4.5 min.", "r²SCAN relaxation (26 atoms, 32 k-points, spin-polarised, 8 steps): 88 s on 16 vCPUs (AMD EPYC).", "r²SCAN single point with band energies, 3 runs (26 atoms, spin-polarised): from 36 s (3×3×3 k-mesh, bands at 14 k-points) to 90 s (128 k-points, bands at 75 k-points) on 16 vCPUs, summing to 3.2 min.", "r²SCAN+SOC single point with band energies, 2 runs (26 atoms, 3×3×3 k-mesh): 1.8 min (bands at 14 k-points) and 11 min (with a search for the band edges over many further k-points) on 16 vCPUs (AMD EPYC).", "Together these used 6.6 vCPU-hours."]}}